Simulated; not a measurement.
{"formula": "Rb3Tl2I5", "space_group": "C2/m", "property": "point defect", "of": {"defect": "K on Rb's site", "site": ["Rb", "2a", 0, 0, 0]}, "method": {"name": "HSE06 supercell at one k-point, with the atoms held where r²SCAN+rVV10 left them after a search in PBEsol, and corrected for its size", "program": "VASP 6.6.1, with our DFT code for the band gap and the permittivities, and pydefect 0.10.1 for the correction"}, "notes": ["Charges from +2 to −2 were calculated, in a supercell of 50 atoms whose images lie 12.4 Å apart. There, at one mean-value k-point, away from Γ, VASP relaxed 17 defect structures with PBEsol, and then, with r²SCAN+rVV10, the best at each charge that the defect held. A relaxation stops, often at its first step in the second functional, once it is predicted to gain under 4 meV more in the first or 8 meV in the second, and that gain is counted. One that runs out of steps may have up to 50 meV left. The size correction (after Kumagai and Oba) uses a static permittivity of 6.9 to 8.9 by axis. Of two sites it is on the one that is lowest at a charge of 0, by 0.01 eV in PBEsol. Its other charges were started only there, and on another site its levels may differ.", "An electron that might trap itself beside it wasn't sought.", "The remaining notes are on the crystal's structure and ground state.", "Without spin–orbit coupling, the gap in r²SCAN+rVV10 of a halide of Tl or Pb is typically about 10% too narrow.", "With spin–orbit coupling a gap in r²SCAN+rVV10 is usually too narrow, so it needn't be nearer the real one than the gap without."], "caution": "Some of these results are doubtful; see the notes after them.", "structure": {"cell": {"a": 16.777, "b": 5.072, "c": 12.377, "beta": 119.38}, "sites": [["Rb", "2a", 0, 0, 0], ["Rb", "4i", 0.2038, 0, 0.7958], ["Tl", "4i", 0.4021, 0, 0.5961], ["I", "2c", 0, 0, 0.5], ["I", "4i", 0.1962, 0, 0.3111], ["I", "4i", 0.402, 0, 0.1075]], "relaxed_in": "r²SCAN+rVV10", "starting_structure": "a calculated one from the Alexandria database"}, "values": {"stable_charges": null, "transition_levels": null}, "ground_state": {"method": "r²SCAN+rVV10", "program": "our DFT code", "energy_above_hull_meV_per_atom": 13, "magnetic_order": "none"}, "notes_on_the_results": {"notes": ["VASP then ran HSE06 on two of the defect's structures and on the perfect cell, with the atoms held. Those are the states that were stable in r²SCAN or might become so, and the hybrid hasn't tested any other charge. The valence-band top is the perfect cell's highest level, moved by r²SCAN's step from its k-point to the true top, and the gap of 3.8 eV is HSE06's by our DFT code. These values leave out spin–orbit coupling, which narrows the ground state's gap by 0.44 eV.", "Its levels in HSE06 aren't settled, since the study in r²SCAN, with self-interaction taken out, traps a hole on it, and the hybrid binds it less than that study does, and by under 0.6 eV if at all, on a structure from that study.", "Counting from the valence-band top, the study from r²SCAN+rVV10's energies, in the same gap, has (+1/0) at 0.45 eV. That study's energy at a charge of +1 isn't plain r²SCAN's, whose self-interaction tends to spread a carrier. The trapped hole's energy is taken from its orbital, as calculated in the same structure without that carrier. Not all of that study's levels are settled.", "These further numbers aren't settled. By HSE06's own states, at +1 and 0, (+1/0) lies 0.08 eV above the valence-band top. The energy of so spread a hole depends on the cell. At its one k-point, the perfect crystal's highest filled level lies 0.02 eV below the valence-band top, and the hole gains up to 0.06 eV by exchange with itself."], "on_the_method": {"known_error": "This sort of defect wasn't checked systematically, but donors' levels deeper than 0.1 eV were 0.3 eV from measured ones on average, and anion vacancies' 0.5 eV."}}, "run_times": {"this_property": ["Our DFT code, r²SCAN single point, 2 runs (10 atoms): 10 s (20 k-points) and 22 s (108 k-points) on 4 vCPUs (Intel Xeon).", "Our DFT code, r²SCAN single point with band energies (10 atoms, 20 k-points, bands at 62 k-points): 12 s on 16 vCPUs (Intel Xeon).", "Our DFT code, r²SCAN single point with band energies, 2 runs (10 atoms): 16 s (54 k-points, bands at 4 k-points) and 44 s (20 k-points, bands at 44 k-points) on 4 vCPUs (Intel Xeon).", "Our DFT code, HSE06 single point with band energies (10 atoms, 16 k-points, bands at 4 k-points): 77 s on 16 vCPUs (AMD EPYC).", "Our DFT code, r²SCAN DFPT Γ-point phonons, permittivity and Born charges with their ground state (10 atoms, 20 k-points, further k-points of its own for the field's response): 71 s on 16 vCPUs (Intel Xeon).", "pydefect, finite-size charge corrections, 20 runs: 1 to 5 s each on 4 vCPUs, summing to 55 s.", "Its runs, timed or not, include those on the perfect crystal, and the semilocal search for the defect's structures."]}}